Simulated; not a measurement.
{"series": "Ions by the loss of I from MFI2, in the gas", "what_changes": "the central atom, M", "about": "These values are gathered from the members' own records, and the series may have further members that aren't given here. A pair of members is compared in the methods that have both. The methods disagree on it if two put it in opposite orders, each by more than any stated margin, and it's otherwise too close to tell if one is within that margin. Signs are counted likewise. A percentage is null where the mean size is within the margin. Agreement between methods doesn't show that they're right.", "quantities": [{"quantity": "the threshold at 0 K of dissociative attachment, with the electron on what is lost, in eV", "methods_and_checks": ["A threshold is the least energy that an electron has to bring for the parts at rest, with no barrier or resonance calculated, and a negative one means that the step gives out energy. Single points in PySCF, in a triple-zeta basis with diffuse functions (quadruple zeta for CCSD(T)), on ωB97X-D3(BJ) structures, with a shared spin–orbit shift and, unless the value is vertical, zero-point energy. A member may never have been made. Each ion has the lowest form that any start reached. Other isomers weren't searched for, and may lie lower. Thresholds of attachment aren't checked against measurements."], "members": [{"member": "e⁻ + BFI2 → BFI + I⁻", "ωB97M-V": 0.46, "PBE0-D3(BJ)": 0.42, "r²SCAN-D4": 0.28, "B2GP-PLYP-D3(BJ)": 0.44, "CCSD(T)": 0.38}, {"member": "e⁻ + AlFI2 → AlFI + I⁻", "ωB97M-V": 0.45, "PBE0-D3(BJ)": 0.37, "r²SCAN-D4": 0.32, "B2GP-PLYP-D3(BJ)": 0.47, "CCSD(T)": 0.44}, {"member": "e⁻ + GaFI2 → GaFI + I⁻", "ωB97M-V": -0.2, "PBE0-D3(BJ)": -0.15, "r²SCAN-D4": -0.2, "B2GP-PLYP-D3(BJ)": -0.05, "CCSD(T)": -0.1}, {"member": "e⁻ + InFI2 → InFI + I⁻", "ωB97M-V": -0.43, "PBE0-D3(BJ)": -0.43, "r²SCAN-D4": -0.5, "B2GP-PLYP-D3(BJ)": -0.34, "CCSD(T)": -0.39}, {"member": "e⁻ + CFI2 → CFI + I⁻", "ωB97M-V": -1.59, "PBE0-D3(BJ)": -1.29, "r²SCAN-D4": -1.37, "B2GP-PLYP-D3(BJ)": -1.39, "CCSD(T)": -1.59}, {"member": "e⁻ + SiFI2 → SiFI + I⁻", "ωB97M-V": -1.73, "PBE0-D3(BJ)": -1.34, "r²SCAN-D4": -1.3, "B2GP-PLYP-D3(BJ)": -1.45, "CCSD(T)": -1.63}, {"member": "e⁻ + GeFI2 → GeFI + I⁻", "ωB97M-V": -2.21, "PBE0-D3(BJ)": -1.96, "r²SCAN-D4": -1.95, "B2GP-PLYP-D3(BJ)": -2.02, "CCSD(T)": -2.17}, {"member": "e⁻ + SnFI2 → SnFI + I⁻", "ωB97M-V": -2.17, "PBE0-D3(BJ)": -2.01, "r²SCAN-D4": -1.99, "B2GP-PLYP-D3(BJ)": -2.08, "CCSD(T)": -2.19}], "agreement": {"margin": 0.05, "all methods": {"on_each_member's_sign": {"agree": 7, "disagree": 0, "too_close_to_tell": 1}, "on_each_pair's_order": {"agree": 25, "disagree": 1, "too_close_to_tell": 2}}, "PBE0-D3(BJ) against ωB97M-V": {"on_each_member's_sign": {"agree": 8, "disagree": 0}, "on_each_pair's_order": {"agree": 25, "disagree": 0, "too_close_to_tell": 3}, "mean_difference": 0.129, "mean_absolute_difference_as_percent_of_the_mean_size": 13.7, "mean_absolute_difference_in_changes_between_members_as_percent_of_their_mean_size": 15.6}, "r²SCAN-D4 against ωB97M-V": {"on_each_member's_sign": {"agree": 8, "disagree": 0}, "on_each_pair's_order": {"agree": 25, "disagree": 1, "too_close_to_tell": 2}, "mean_difference": 0.0887, "mean_absolute_difference_as_percent_of_the_mean_size": 15.9, "mean_absolute_difference_in_changes_between_members_as_percent_of_their_mean_size": 19.4}, "B2GP-PLYP-D3(BJ) against ωB97M-V": {"on_each_member's_sign": {"agree": 7, "disagree": 0, "too_close_to_tell": 1}, "on_each_pair's_order": {"agree": 26, "disagree": 0, "too_close_to_tell": 2}, "mean_difference": 0.125, "mean_absolute_difference_as_percent_of_the_mean_size": 11.3, "mean_absolute_difference_in_changes_between_members_as_percent_of_their_mean_size": 9.0}, "CCSD(T) against ωB97M-V": {"on_each_member's_sign": {"agree": 8, "disagree": 0}, "on_each_pair's_order": {"agree": 25, "disagree": 0, "too_close_to_tell": 3}, "mean_difference": 0.0213, "mean_absolute_difference_as_percent_of_the_mean_size": 4.2, "mean_absolute_difference_in_changes_between_members_as_percent_of_their_mean_size": 5.5}}}, {"quantity": "the threshold at 0 K of dissociative ionisation, in eV", "methods_and_checks": ["A threshold is the least energy that an electron has to bring for the parts at rest, with no barrier or resonance calculated, and a negative one means that the step gives out energy. Single points in PySCF, in a triple-zeta basis with diffuse functions (quadruple zeta for CCSD(T)), on ωB97X-D3(BJ) structures, with a shared spin–orbit shift and, unless the value is vertical, zero-point energy. A member may never have been made. Each ion has the lowest form that any start reached. Other isomers weren't searched for, and may lie lower. The check that follows covers only the members that are marked as within it. On 16 measured thresholds of dissociative ionisation (of halomethanes, three hydrides and three carbonyls), ωB97M-V is off by a mean of 0.25 eV (2.1%), which passes the limit of 3% that was set beforehand, as do its trends."], "members": [{"member": "e⁻ + BFI2 → BFI⁺ + I + 2 e⁻", "ωB97M-V": 10.7, "PBE0-D3(BJ)": 10.9, "r²SCAN-D4": 10.86, "B2GP-PLYP-D3(BJ)": 10.72, "CCSD(T)": 10.72}, {"member": "e⁻ + AlFI2 → AlFI⁺ + I + 2 e⁻", "ωB97M-V": 11.07, "PBE0-D3(BJ)": 11.21, "r²SCAN-D4": 11.22, "B2GP-PLYP-D3(BJ)": 11.1, "CCSD(T)": 11.12}, {"member": "e⁻ + GaFI2 → GaFI⁺ + I + 2 e⁻", "ωB97M-V": 10.85, "PBE0-D3(BJ)": 10.98, "r²SCAN-D4": 11.05, "B2GP-PLYP-D3(BJ)": 10.93, "CCSD(T)": 10.9}, {"member": "e⁻ + InFI2 → InFI⁺ + I + 2 e⁻", "ωB97M-V": 10.52, "PBE0-D3(BJ)": 10.6, "r²SCAN-D4": 10.65, "B2GP-PLYP-D3(BJ)": 10.6, "CCSD(T)": 10.58}, {"member": "e⁻ + CFI2 → CFI⁺ + I + 2 e⁻", "ωB97M-V": 10.66, "PBE0-D3(BJ)": 10.83, "r²SCAN-D4": 10.75, "B2GP-PLYP-D3(BJ)": 10.7, "CCSD(T)": 10.66}, {"member": "e⁻ + SiFI2 → SiFI⁺ + I + 2 e⁻", "ωB97M-V": 10.67, "PBE0-D3(BJ)": 10.94, "r²SCAN-D4": 10.92, "B2GP-PLYP-D3(BJ)": 10.79, "CCSD(T)": 10.74}, {"member": "e⁻ + GeFI2 → GeFI⁺ + I + 2 e⁻", "ωB97M-V": 9.99, "PBE0-D3(BJ)": 10.39, "r²SCAN-D4": 10.49, "B2GP-PLYP-D3(BJ)": 10.23, "CCSD(T)": 10.14}, {"member": "e⁻ + SnFI2 → SnFI⁺ + I + 2 e⁻", "ωB97M-V": 9.86, "PBE0-D3(BJ)": 10.15, "r²SCAN-D4": 10.23, "B2GP-PLYP-D3(BJ)": 9.98, "CCSD(T)": 9.94}], "agreement": {"margin": 0.05, "all methods": {"on_each_member's_sign": {"agree": 8, "disagree": 0}, "on_each_pair's_order": {"agree": 24, "disagree": 0, "too_close_to_tell": 4}}, "PBE0-D3(BJ) against ωB97M-V": {"on_each_member's_sign": {"agree": 8, "disagree": 0}, "on_each_pair's_order": {"agree": 24, "disagree": 0, "too_close_to_tell": 4}, "mean_difference": 0.21, "mean_absolute_difference_as_percent_of_the_mean_size": 2.0, "mean_absolute_difference_in_changes_between_members_as_percent_of_their_mean_size": 26.0}, "r²SCAN-D4 against ωB97M-V": {"on_each_member's_sign": {"agree": 8, "disagree": 0}, "on_each_pair's_order": {"agree": 25, "disagree": 0, "too_close_to_tell": 3}, "mean_difference": 0.231, "mean_absolute_difference_as_percent_of_the_mean_size": 2.2, "mean_absolute_difference_in_changes_between_members_as_percent_of_their_mean_size": 33.1}, "B2GP-PLYP-D3(BJ) against ωB97M-V": {"on_each_member's_sign": {"agree": 8, "disagree": 0}, "on_each_pair's_order": {"agree": 25, "disagree": 0, "too_close_to_tell": 3}, "mean_difference": 0.0913, "mean_absolute_difference_as_percent_of_the_mean_size": 0.9, "mean_absolute_difference_in_changes_between_members_as_percent_of_their_mean_size": 16.7}, "CCSD(T) against ωB97M-V": {"on_each_member's_sign": {"agree": 8, "disagree": 0}, "on_each_pair's_order": {"agree": 25, "disagree": 0, "too_close_to_tell": 3}, "mean_difference": 0.06, "mean_absolute_difference_as_percent_of_the_mean_size": 0.6, "mean_absolute_difference_in_changes_between_members_as_percent_of_their_mean_size": 10.7}}}, {"quantity": "the threshold at 0 K of dissociative attachment, with the electron on what remains, in eV", "methods_and_checks": ["A threshold is the least energy that an electron has to bring for the parts at rest, with no barrier or resonance calculated, and a negative one means that the step gives out energy. Single points in PySCF, in a triple-zeta basis with diffuse functions (quadruple zeta for CCSD(T)), on ωB97X-D3(BJ) structures, with a shared spin–orbit shift and, unless the value is vertical, zero-point energy. A member may never have been made. Each ion has the lowest form that any start reached. Other isomers weren't searched for, and may lie lower. Thresholds of attachment aren't checked against measurements."], "members": [{"member": "e⁻ + BFI2 → BFI⁻ + I", "ωB97M-V": 1.27, "PBE0-D3(BJ)": 1.63, "r²SCAN-D4": 1.59, "B2GP-PLYP-D3(BJ)": 1.48, "CCSD(T)": 1.26}, {"member": "e⁻ + AlFI2 → AlFI⁻ + I", "ωB97M-V": 0.85, "PBE0-D3(BJ)": 1.03, "r²SCAN-D4": 1.13, "B2GP-PLYP-D3(BJ)": 1.07, "CCSD(T)": 0.95}, {"member": "e⁻ + GaFI2 → GaFI⁻ + I", "ωB97M-V": -0.4, "PBE0-D3(BJ)": -0.16, "r²SCAN-D4": -0.14, "B2GP-PLYP-D3(BJ)": -0.14, "CCSD(T)": -0.26}, {"member": "e⁻ + InFI2 → InFI⁻ + I", "ωB97M-V": -0.74, "PBE0-D3(BJ)": -0.6, "r²SCAN-D4": -0.61, "B2GP-PLYP-D3(BJ)": -0.67, "CCSD(T)": -0.73}, {"member": "e⁻ + CFI2 → CFI⁻ + I", "ωB97M-V": -0.25, "PBE0-D3(BJ)": -0.01, "r²SCAN-D4": -0.12, "B2GP-PLYP-D3(BJ)": -0.11, "CCSD(T)": -0.19}, {"member": "e⁻ + SiFI2 → SiFI⁻ + I", "ωB97M-V": 0.12, "PBE0-D3(BJ)": 0.35, "r²SCAN-D4": 0.39, "B2GP-PLYP-D3(BJ)": 0.32, "CCSD(T)": 0.16}, {"member": "e⁻ + GeFI2 → GeFI⁻ + I", "ωB97M-V": -0.69, "PBE0-D3(BJ)": -0.45, "r²SCAN-D4": -0.43, "B2GP-PLYP-D3(BJ)": -0.48, "CCSD(T)": -0.63}, {"member": "e⁻ + SnFI2 → SnFI⁻ + I", "ωB97M-V": -0.81, "PBE0-D3(BJ)": -0.61, "r²SCAN-D4": -0.6, "B2GP-PLYP-D3(BJ)": -0.67, "CCSD(T)": -0.79}], "agreement": {"margin": 0.05, "all methods": {"on_each_member's_sign": {"agree": 7, "disagree": 0, "too_close_to_tell": 1}, "on_each_pair's_order": {"agree": 25, "disagree": 0, "too_close_to_tell": 3}}, "PBE0-D3(BJ) against ωB97M-V": {"on_each_member's_sign": {"agree": 7, "disagree": 0, "too_close_to_tell": 1}, "on_each_pair's_order": {"agree": 26, "disagree": 0, "too_close_to_tell": 2}, "mean_difference": 0.229, "mean_absolute_difference_as_percent_of_the_mean_size": 35.7, "mean_absolute_difference_in_changes_between_members_as_percent_of_their_mean_size": 7.9}, "r²SCAN-D4 against ωB97M-V": {"on_each_member's_sign": {"agree": 8, "disagree": 0}, "on_each_pair's_order": {"agree": 25, "disagree": 0, "too_close_to_tell": 3}, "mean_difference": 0.233, "mean_absolute_difference_as_percent_of_the_mean_size": 36.3, "mean_absolute_difference_in_changes_between_members_as_percent_of_their_mean_size": 9.0}, "B2GP-PLYP-D3(BJ) against ωB97M-V": {"on_each_member's_sign": {"agree": 8, "disagree": 0}, "on_each_pair's_order": {"agree": 25, "disagree": 0, "too_close_to_tell": 3}, "mean_difference": 0.181, "mean_absolute_difference_as_percent_of_the_mean_size": 28.3, "mean_absolute_difference_in_changes_between_members_as_percent_of_their_mean_size": 7.8}, "CCSD(T) against ωB97M-V": {"on_each_member's_sign": {"agree": 8, "disagree": 0}, "on_each_pair's_order": {"agree": 27, "disagree": 0, "too_close_to_tell": 1}, "mean_difference": 0.0525, "mean_absolute_difference_as_percent_of_the_mean_size": 8.6, "mean_absolute_difference_in_changes_between_members_as_percent_of_their_mean_size": 6.5}}}]}